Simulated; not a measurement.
{"series": "Monolayers of α-In₂Se₃'s type, with Te–Al–X–Al–Te from the bottom", "what_changes": "the element X", "about": "These values are gathered from the members' own records, and the series may have further members that aren't given here. A pair of members is compared in the methods that have both. The methods disagree on it if two put it in opposite orders, each by more than any stated margin, and it's otherwise too close to tell if one is within that margin. Signs are counted likewise. A percentage is null where the mean size is within the margin. Agreement between methods doesn't show that they're right.", "quantities": [{"quantity": "the size of the polarisation, in pC/m", "methods_and_checks": ["Plane-wave PAW DFT in VASP, for free-standing layers with static nuclei, each in its method's own structure. Any values in HSE06 or the RPA are instead single points on the r²SCAN+rVV10 structures. Each layer's type of structure is assumed, and it may never have been made in that form. The cell is hexagonal, with 5 atoms. In the polar form the planes are stacked as AbBcA from the bottom, so that the lower metal is fourfold and the upper one sixfold, and reversal swaps those. The polar shift is the middle anion's height over the metals' mean. A metal counts as sixfold if its second distance to that anion is under 1.38 times its first, unless both metals' are over 1.3 times and they have slid over 0.3 of the lattice constant from the stacking AbCaB. The barrier is the top of the path over the polar form, with that form's lattice held. Polarisations, energies and gaps weren't checked against measurements. r²SCAN+rVV10's polar displacements are 21% off those measured in bulk crystals."], "members": [{"member": "Al₂SeTe₂ (Te–Al–Se–Al–Te from the bottom)", "note": "Its own record lists a doubt.", "r²SCAN+rVV10": 13.49, "r²SCAN": 13.28, "PBEsol": 12.62, "LDA": 12.81, "HSE06": 13.52}, {"member": "Al₂Te₃", "note": "In PBEsol and LDA its energies are single points with 18×18 k-points, which is finer than in most cases. Its own record lists a doubt.", "r²SCAN+rVV10": 12.67, "r²SCAN": 12.58, "PBEsol": 11.55, "LDA": 11.66, "HSE06": 12.76}], "agreement": {"margin": 0.1, "all methods": {"on_each_member's_sign": {"agree": 2, "disagree": 0}, "on_each_pair's_order": {"agree": 1, "disagree": 0}}, "r²SCAN against r²SCAN+rVV10": {"on_each_member's_sign": {"agree": 2, "disagree": 0}, "on_each_pair's_order": {"agree": 1, "disagree": 0}, "mean_difference": -0.15, "mean_absolute_difference_as_percent_of_the_mean_size": 1.1, "mean_absolute_difference_in_changes_between_members_as_percent_of_their_mean_size": 14.6}, "PBEsol against r²SCAN+rVV10": {"on_each_member's_sign": {"agree": 2, "disagree": 0}, "on_each_pair's_order": {"agree": 1, "disagree": 0}, "mean_difference": -0.995, "mean_absolute_difference_as_percent_of_the_mean_size": 7.6, "mean_absolute_difference_in_changes_between_members_as_percent_of_their_mean_size": 30.5}, "LDA against r²SCAN+rVV10": {"on_each_member's_sign": {"agree": 2, "disagree": 0}, "on_each_pair's_order": {"agree": 1, "disagree": 0}, "mean_difference": -0.845, "mean_absolute_difference_as_percent_of_the_mean_size": 6.5, "mean_absolute_difference_in_changes_between_members_as_percent_of_their_mean_size": 40.2}, "HSE06 against r²SCAN+rVV10": {"on_each_member's_sign": {"agree": 2, "disagree": 0}, "on_each_pair's_order": {"agree": 1, "disagree": 0}, "mean_difference": 0.06, "mean_absolute_difference_as_percent_of_the_mean_size": 0.5, "mean_absolute_difference_in_changes_between_members_as_percent_of_their_mean_size": 7.3}}}, {"quantity": "the barrier to uniform reversal with the lattice held, in meV per cell", "methods_and_checks": ["Plane-wave PAW DFT in VASP, for free-standing layers with static nuclei, each in its method's own structure. Any values in HSE06 or the RPA are instead single points on the r²SCAN+rVV10 structures. Each layer's type of structure is assumed, and it may never have been made in that form. The cell is hexagonal, with 5 atoms. In the polar form the planes are stacked as AbBcA from the bottom, so that the lower metal is fourfold and the upper one sixfold, and reversal swaps those. The polar shift is the middle anion's height over the metals' mean. A metal counts as sixfold if its second distance to that anion is under 1.38 times its first, unless both metals' are over 1.3 times and they have slid over 0.3 of the lattice constant from the stacking AbCaB. The barrier is the top of the path over the polar form, with that form's lattice held. Polarisations, energies and gaps weren't checked against measurements. r²SCAN+rVV10's polar displacements are 21% off those measured in bulk crystals."], "members": [{"member": "Al₂SeTe₂ (Te–Al–Se–Al–Te from the bottom)", "note": "Its own record lists a doubt.", "r²SCAN+rVV10": 114.87, "r²SCAN": 86.97, "PBEsol": 169.51, "LDA": 164.23, "HSE06": 116.23}, {"member": "Al₂Te₃", "note": "In PBEsol and LDA its energies are single points with 18×18 k-points, which is finer than in most cases. Its own record lists a doubt.", "r²SCAN+rVV10": 141.88, "r²SCAN": 162.19, "PBEsol": 67.45, "LDA": 65.61, "HSE06": 147.05}], "agreement": {"margin": 0.5, "all methods": {"on_each_member's_sign": {"agree": 2, "disagree": 0}, "on_each_pair's_order": {"agree": 0, "disagree": 1}}, "r²SCAN against r²SCAN+rVV10": {"on_each_member's_sign": {"agree": 2, "disagree": 0}, "on_each_pair's_order": {"agree": 1, "disagree": 0}, "mean_difference": -3.8, "mean_absolute_difference_as_percent_of_the_mean_size": 18.8, "mean_absolute_difference_in_changes_between_members_as_percent_of_their_mean_size": 178.5}, "PBEsol against r²SCAN+rVV10": {"on_each_member's_sign": {"agree": 2, "disagree": 0}, "on_each_pair's_order": {"agree": 0, "disagree": 1}, "mean_difference": -9.9, "mean_absolute_difference_as_percent_of_the_mean_size": 50.3, "mean_absolute_difference_in_changes_between_members_as_percent_of_their_mean_size": 477.9}, "LDA against r²SCAN+rVV10": {"on_each_member's_sign": {"agree": 2, "disagree": 0}, "on_each_pair's_order": {"agree": 0, "disagree": 1}, "mean_difference": -13.5, "mean_absolute_difference_as_percent_of_the_mean_size": 48.9, "mean_absolute_difference_in_changes_between_members_as_percent_of_their_mean_size": 465.1}, "HSE06 against r²SCAN+rVV10": {"on_each_member's_sign": {"agree": 2, "disagree": 0}, "on_each_pair's_order": {"agree": 1, "disagree": 0}, "mean_difference": 3.27, "mean_absolute_difference_as_percent_of_the_mean_size": 2.5, "mean_absolute_difference_in_changes_between_members_as_percent_of_their_mean_size": 14.1}}}, {"quantity": "the energy with sixfold metals and the middle anion centred (AbCaB) over the polar form's, on that form's lattice, in meV per cell", "methods_and_checks": ["Plane-wave PAW DFT in VASP, for free-standing layers with static nuclei, each in its method's own structure. Any values in HSE06 or the RPA are instead single points on the r²SCAN+rVV10 structures. Each layer's type of structure is assumed, and it may never have been made in that form. The cell is hexagonal, with 5 atoms. In the polar form the planes are stacked as AbBcA from the bottom, so that the lower metal is fourfold and the upper one sixfold, and reversal swaps those. The polar shift is the middle anion's height over the metals' mean. A metal counts as sixfold if its second distance to that anion is under 1.38 times its first, unless both metals' are over 1.3 times and they have slid over 0.3 of the lattice constant from the stacking AbCaB. The barrier is the top of the path over the polar form, with that form's lattice held. Polarisations, energies and gaps weren't checked against measurements. r²SCAN+rVV10's polar displacements are 21% off those measured in bulk crystals."], "members": [{"member": "Al₂SeTe₂ (Te–Al–Se–Al–Te from the bottom)", "note": "Its own record lists a doubt.", "r²SCAN+rVV10": 610.79, "r²SCAN": 668.22, "PBEsol": 419.85, "LDA": 408.99, "HSE06": 640.51}, {"member": "Al₂Te₃", "note": "In PBEsol and LDA its energies are single points with 18×18 k-points, which is finer than in most cases. Its own record lists a doubt.", "r²SCAN+rVV10": 333.76, "r²SCAN": 388.75, "PBEsol": 155.52, "LDA": 149.73, "HSE06": 383.88}], "agreement": {"margin": 0.5, "all methods": {"on_each_member's_sign": {"agree": 2, "disagree": 0}, "on_each_pair's_order": {"agree": 1, "disagree": 0}}, "r²SCAN against r²SCAN+rVV10": {"on_each_member's_sign": {"agree": 2, "disagree": 0}, "on_each_pair's_order": {"agree": 1, "disagree": 0}, "mean_difference": 56.2, "mean_absolute_difference_as_percent_of_the_mean_size": 11.9, "mean_absolute_difference_in_changes_between_members_as_percent_of_their_mean_size": 0.9}, "PBEsol against r²SCAN+rVV10": {"on_each_member's_sign": {"agree": 2, "disagree": 0}, "on_each_pair's_order": {"agree": 1, "disagree": 0}, "mean_difference": -185.0, "mean_absolute_difference_as_percent_of_the_mean_size": 39.1, "mean_absolute_difference_in_changes_between_members_as_percent_of_their_mean_size": 4.6}, "LDA against r²SCAN+rVV10": {"on_each_member's_sign": {"agree": 2, "disagree": 0}, "on_each_pair's_order": {"agree": 1, "disagree": 0}, "mean_difference": -193.0, "mean_absolute_difference_as_percent_of_the_mean_size": 40.8, "mean_absolute_difference_in_changes_between_members_as_percent_of_their_mean_size": 6.4}, "HSE06 against r²SCAN+rVV10": {"on_each_member's_sign": {"agree": 2, "disagree": 0}, "on_each_pair's_order": {"agree": 1, "disagree": 0}, "mean_difference": 39.9, "mean_absolute_difference_as_percent_of_the_mean_size": 8.5, "mean_absolute_difference_in_changes_between_members_as_percent_of_their_mean_size": 7.4}}}, {"quantity": "the polar shift, in Å", "methods_and_checks": ["Plane-wave PAW DFT in VASP, for free-standing layers with static nuclei, each in its method's own structure. Any values in HSE06 or the RPA are instead single points on the r²SCAN+rVV10 structures. Each layer's type of structure is assumed, and it may never have been made in that form. The cell is hexagonal, with 5 atoms. In the polar form the planes are stacked as AbBcA from the bottom, so that the lower metal is fourfold and the upper one sixfold, and reversal swaps those. The polar shift is the middle anion's height over the metals' mean. A metal counts as sixfold if its second distance to that anion is under 1.38 times its first, unless both metals' are over 1.3 times and they have slid over 0.3 of the lattice constant from the stacking AbCaB. The barrier is the top of the path over the polar form, with that form's lattice held. Polarisations, energies and gaps weren't checked against measurements. r²SCAN+rVV10's polar displacements are 21% off those measured in bulk crystals."], "members": [{"member": "Al₂SeTe₂ (Te–Al–Se–Al–Te from the bottom)", "note": "Its own record lists a doubt.", "r²SCAN+rVV10": 0.394, "r²SCAN": 0.393, "PBEsol": 0.419, "LDA": 0.417}, {"member": "Al₂Te₃", "note": "In PBEsol and LDA its energies are single points with 18×18 k-points, which is finer than in most cases. Its own record lists a doubt.", "r²SCAN+rVV10": 0.422, "r²SCAN": 0.423, "PBEsol": 0.441, "LDA": 0.437}], "agreement": {"margin": 0.01, "all methods": {"on_each_member's_sign": {"agree": 2, "disagree": 0}, "on_each_pair's_order": {"agree": 1, "disagree": 0}}, "r²SCAN against r²SCAN+rVV10": {"on_each_member's_sign": {"agree": 2, "disagree": 0}, "on_each_pair's_order": {"agree": 1, "disagree": 0}, "mean_difference": 0.0, "mean_absolute_difference_as_percent_of_the_mean_size": 0.2, "mean_absolute_difference_in_changes_between_members_as_percent_of_their_mean_size": 7.1}, "PBEsol against r²SCAN+rVV10": {"on_each_member's_sign": {"agree": 2, "disagree": 0}, "on_each_pair's_order": {"agree": 1, "disagree": 0}, "mean_difference": 0.022, "mean_absolute_difference_as_percent_of_the_mean_size": 5.4, "mean_absolute_difference_in_changes_between_members_as_percent_of_their_mean_size": 21.4}, "LDA against r²SCAN+rVV10": {"on_each_member's_sign": {"agree": 2, "disagree": 0}, "on_each_pair's_order": {"agree": 1, "disagree": 0}, "mean_difference": 0.019, "mean_absolute_difference_as_percent_of_the_mean_size": 4.7, "mean_absolute_difference_in_changes_between_members_as_percent_of_their_mean_size": 28.6}}}, {"quantity": "the gap, in eV", "methods_and_checks": ["Plane-wave PAW DFT in VASP, for free-standing layers with static nuclei, each in its method's own structure. Any values in HSE06 or the RPA are instead single points on the r²SCAN+rVV10 structures. Each layer's type of structure is assumed, and it may never have been made in that form. The cell is hexagonal, with 5 atoms. In the polar form the planes are stacked as AbBcA from the bottom, so that the lower metal is fourfold and the upper one sixfold, and reversal swaps those. The polar shift is the middle anion's height over the metals' mean. A metal counts as sixfold if its second distance to that anion is under 1.38 times its first, unless both metals' are over 1.3 times and they have slid over 0.3 of the lattice constant from the stacking AbCaB. The barrier is the top of the path over the polar form, with that form's lattice held. Polarisations, energies and gaps weren't checked against measurements. r²SCAN+rVV10's polar displacements are 21% off those measured in bulk crystals."], "members": [{"member": "Al₂SeTe₂ (Te–Al–Se–Al–Te from the bottom)", "note": "Its own record lists a doubt.", "r²SCAN+rVV10": 1.43, "r²SCAN": 1.494, "PBEsol": 1.032, "PBEsol with spin–orbit coupling": 0.742, "LDA": 0.979, "HSE06": 1.743}, {"member": "Al₂Te₃", "note": "In PBEsol and LDA its energies are single points with 18×18 k-points, which is finer than in most cases. Its own record lists a doubt.", "r²SCAN+rVV10": 1.177, "r²SCAN": 1.219, "PBEsol": 0.841, "PBEsol with spin–orbit coupling": 0.766, "LDA": 0.801, "HSE06": 1.469}], "agreement": {"margin": 0.02, "all methods": {"on_each_member's_sign": {"agree": 2, "disagree": 0}, "on_each_pair's_order": {"agree": 0, "disagree": 1}}, "r²SCAN against r²SCAN+rVV10": {"on_each_member's_sign": {"agree": 2, "disagree": 0}, "on_each_pair's_order": {"agree": 1, "disagree": 0}, "mean_difference": 0.053, "mean_absolute_difference_as_percent_of_the_mean_size": 4.1, "mean_absolute_difference_in_changes_between_members_as_percent_of_their_mean_size": 8.7}, "PBEsol against r²SCAN+rVV10": {"on_each_member's_sign": {"agree": 2, "disagree": 0}, "on_each_pair's_order": {"agree": 1, "disagree": 0}, "mean_difference": -0.367, "mean_absolute_difference_as_percent_of_the_mean_size": 28.2, "mean_absolute_difference_in_changes_between_members_as_percent_of_their_mean_size": 24.5}, "PBEsol with spin–orbit coupling against r²SCAN+rVV10": {"on_each_member's_sign": {"agree": 2, "disagree": 0}, "on_each_pair's_order": {"agree": 0, "disagree": 1}, "mean_difference": -0.549, "mean_absolute_difference_as_percent_of_the_mean_size": 42.2, "mean_absolute_difference_in_changes_between_members_as_percent_of_their_mean_size": 109.5}, "LDA against r²SCAN+rVV10": {"on_each_member's_sign": {"agree": 2, "disagree": 0}, "on_each_pair's_order": {"agree": 1, "disagree": 0}, "mean_difference": -0.413, "mean_absolute_difference_as_percent_of_the_mean_size": 31.7, "mean_absolute_difference_in_changes_between_members_as_percent_of_their_mean_size": 29.6}, "HSE06 against r²SCAN+rVV10": {"on_each_member's_sign": {"agree": 2, "disagree": 0}, "on_each_pair's_order": {"agree": 1, "disagree": 0}, "mean_difference": 0.303, "mean_absolute_difference_as_percent_of_the_mean_size": 23.2, "mean_absolute_difference_in_changes_between_members_as_percent_of_their_mean_size": 8.3}}}]}